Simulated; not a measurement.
{"formula": "W3Cr3B4", "space_group": "Amm2", "property": "Bader charges", "method": {"name": "r²SCAN, with Bader's analysis of the density", "program": "our DFT code", "known_error": "In our tests on over 100 crystals, our DFT code's and VASP's mean charges of an element differed by 0.01 e in the median, and by about 0.3 e at most, in perchlorates, where our DFT code's match a calculation with all the electrons."}, "notes": ["Sites are numbered by element in the order of the structure's list, and are given only where an element's atoms differ by 0.05 e or more.", "A Bader charge is not an oxidation state: in a salt it's usually smaller, and in an alloy it also counts how the atoms share the space.", "Our own script averages the atoms' charges, and gives any maximum of the density on a bond between two like atoms of a non-metal or metalloid to those atoms.", "Electrons between the atoms, as in an electride, count as an atom's unless the density has a maximum there.", "The values leave out spin–orbit coupling.", "The remaining notes are on the crystal's structure and ground state.", "r²SCAN puts the magnetic metals Cr, Fe and Co too low in energy beside many of their compounds, so one that has been made can seem unstable, most of all where that element is among its competing phases.", "r²SCAN can give a metal moments that are too large, or that the real one lacks, and can choose the wrong order."], "values": {"mean_charges_e": {"W": 0.74, "Cr": 0.68, "B": -1.07}, "charges_of_unlike_sites_e": {"Cr1": 0.9, "Cr2": 0.57}, "mean_basin_volumes_Å3": {"W": 13.0, "Cr": 9.4, "B": 8.8}}, "structure": {"cell": {"a": 3.117, "b": 8.132, "c": 8.082}, "sites": [["W", "2a", 0, 0, 0], ["W", "4d", 0, 0.1774, 0.3268], ["Cr", "2a", 0, 0, 0.65], ["Cr", "4e", 0.5, 0.2486, 0.5758], ["B", "2b", 0.5, 0, 0.2107], ["B", "2b", 0.5, 0, 0.4482], ["B", "4e", 0.5, 0.112, 0.8183]], "relaxed_in": "r²SCAN", "starting_structure": "a calculated one from the Alexandria database"}, "ground_state": {"method": "r²SCAN", "program": "our DFT code", "energy_above_hull_meV_per_atom": 17, "magnetic_order": "antiferromagnetic"}, "run_times": {"this_property": ["Our DFT code, r²SCAN single point with Bader charges (20 atoms, 432 k-points, spin-polarised): 2.4 min on 16 vCPUs (AMD EPYC)."]}}